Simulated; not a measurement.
{"formula": "Li4CrF7", "space_group": "F-43m", "property": "refractive index and optical absorption", "method": {"name": "r²SCAN+U by independent particles, moved to HSE06's gap, without excitons, local fields, phonons or spin–orbit coupling", "program": "dft", "known_error": "We have no test on magnets, and in our tests on 54 other crystals with direct gaps over 1.2 eV, it missed the refractive index measured below the gap by 3% on average."}, "notes": ["In a magnet one shift for all transitions is crude, and those within an ion's own shell, which colour many such crystals, are missing.", "The onsets share the error of HSE06's gap. In our tests on 44 magnetic insulators of 3d metals, HSE06 missed the measured gap, mostly an edge of absorption, by 0.7 eV on average, and was usually too wide.", "The remaining notes are on the crystal's structure and ground state.", "In our tests on five chlorides and bromides, the gap in r²SCAN with a U was up to 1.5 eV too narrow. We have tested no fluoride, whose gap may be several eV too narrow.", "r²SCAN+U can choose the wrong magnetic order, or give one to a crystal that really has none."], "caution": "The crystal's structure or ground state is in some doubt; see the notes after the results.", "structure": {"cell": {"a": 8.233}, "sites": [["Li", "16e", 0.3738, 0.3738, 0.3738], ["Cr", "4a", 0, 0, 0], ["F", "4c", 0.25, 0.25, 0.25], ["F", "24f", 0.2348, 0, 0]], "relaxed_in": "r²SCAN+U (U = 1 eV on Cr)", "starting_structure": "a calculated one, made by putting other elements into a structure from the Materials Project or the Crystallography Open Database and relaxing it with the learned potential PET-OMat"}, "values": {"refractive_index_at_long_wavelengths": 1.38, "electronic_permittivity": 1.91, "refractive_index_at_589_nm": 1.39, "abbe_number": 78, "onset_of_direct_absorption_at_1_per_μm_eV": 8.13, "onset_above_band_gap_eV": 2.45, "onset_of_direct_absorption_at_10_per_μm_eV": 8.42, "direct_absorption_at_589_nm_per_μm": 0, "efficiency_of_an_ideal_solar_cell_0.5_μm_thick_by_direct_absorption_percent": 0.0}, "ground_state": {"method": "r²SCAN+U", "program": "dft", "energy_above_hull_meV_per_atom": 36, "magnetic_order": "ferromagnetic", "kind_of_order_is_decided_in_this_method": false}, "notes_on_the_results": {"notes": ["Every transition is moved up by 1.75 eV, which makes the least direct gap 5.68 eV, as in HSE06. That is also its band gap.", "The transition across r²SCAN+U's least direct gap, at X, is forbidden or nearly so: its Kane energy 2|p|²/m is under 0.01 eV. No transition at that point up to 3.0 eV higher has a mean Kane energy of 1 eV.", "Direct absorption that is under 1 per μm, but can still matter in a thick piece, begins at the least direct gap of 5.68 eV.", "Up to 13 eV, the mean ε₂, smoothed by 0.1 eV, has peaks of 0.69 at 8.5 eV, 2.9 at 9.8 eV and 1.8 at 11.2 eV.", "The remaining notes are on the crystal's structure and ground state.", "The magnetic order is undecided, since the lowest states are too close to rank with confidence.", "The gap depends on the order: in r²SCAN+U and on the same k-points, another state, with opposed spins and no net moment, has a gap that is 0.09 eV wider."]}, "run_times": {"this_property": ["HSE06 single point (12 atoms, 4×4×4 k-mesh, spin-polarised): 19 s on 16 vCPUs (Intel Xeon).", "r²SCAN+U single point with independent-particle optics (12 atoms, 432 k-points, 77 bands, k·p interpolation between the k-points, spin-polarised): 43 s on 4 vCPUs (Intel Xeon).", "r²SCAN+U single point with independent-particle optics (12 atoms, 432 k-points, 1 k-point for the optics, 25 empty bands, spin-polarised): 31 s on 4 vCPUs (Intel Xeon).", "Together these used 10 vCPU-minutes."]}}